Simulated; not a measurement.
{"formula": "CsBF4", "space_group": "Pnma", "property": "point defect", "of": {"defect": "interstitial H"}, "method": {"name": "HSE06 supercell at one k-point, with the atoms held where r²SCAN left them after a search in PBEsol, and corrected for its size", "program": "VASP 6.6.1, with our DFT code for the band gap and the permittivities, and pydefect 0.10.1 for the correction", "known_error": "Hydrogen's levels were 0.09 eV from measured ones on average in eight semiconductors, though in wide gaps it came out deep where a shallow state is also seen."}, "notes": ["Charges from +1 to −1 were calculated, in a supercell of 48 atoms whose images lie 9.5 Å apart. There, at one mean-value k-point, away from Γ, VASP relaxed eleven defect structures with PBEsol, and then, with r²SCAN, the best at each charge that the defect held. A relaxation stops, often at its first step in the second functional, once it is predicted to gain under 4 meV more in the first or 8 meV in the second, and that gain is counted. One that runs out of steps may have up to 50 meV left. The size correction (after Kumagai and Oba) uses a static permittivity of 4.2 to 5.4 by axis.", "Only its likeliest places were calculated, so a lower one may have been missed. Only the nearest neighbours are listed, so longer bonds may be left out.", "The remaining notes are on the crystal's structure and ground state.", "The gap of a halide in r²SCAN is typically 25 to 35% too narrow, by our tests."], "caution": "Some of these results are doubtful; see the notes after them.", "structure": {"cell": {"a": 9.73, "b": 5.702, "c": 7.653}, "sites": [["Cs", "4c", 0.1967, 0.25, 0.1559], ["B", "4c", 0.0406, 0.25, 0.7047], ["F", "4c", 0.1237, 0.25, 0.556], ["F", "4c", 0.4013, 0.25, 0.8405], ["F", "8d", 0.0693, 0.0494, 0.806]], "relaxed_in": "r²SCAN", "starting_structure": "a measured one from the Crystallography Open Database"}, "values": {"host_band_gap_eV": 10.04, "stable_charges": [1, -1], "transition_levels": [{"charges": "+1/-1", "above_valence_band_eV": 6.42, "below_conduction_band_eV": 3.62}]}, "ground_state": {"method": "r²SCAN", "program": "our DFT code", "energy_above_hull_meV_per_atom": 0, "magnetic_order": "none"}, "notes_on_the_results": {"notes": ["VASP then ran HSE06 on three of the defect's structures and on the perfect cell, with the atoms held. Those are the states that were stable in r²SCAN or might become so, and the hybrid hasn't tested any other charge. The valence-band top is the perfect cell's highest level, moved by r²SCAN's step from its k-point to the true top, and the gap of 10.0 eV is HSE06's by our DFT code.", "As the Fermi level rises through the gap, the defect's charge goes from +1 to −1. (+1/−1) lies 6.42 eV above the valence-band top and 3.62 eV below the conduction-band bottom. It takes more than one electron at once (negative U), and there the charge 0 lies 0.29 eV higher.", "Counting from the valence-band top, the study from r²SCAN's energies, in the same gap, has (+1/−1) at 6.34 eV.", "At a charge of +1, it has 2 F at 1.15 Å. At a charge of −1, it has 1 B at 1.20 Å, and one F atom has moved 1.3 Å away from it.", "At a charge of +1 at least one starting structure didn't settle, or rearranged the whole cell, and is left out.", "HSE06 often makes so wide a gap too narrow, by a few tenths of an eV or, in the widest, by over 2 eV, so levels may lie further from one edge or both than is given, and one just inside the true gap may be missed.", "The remaining notes are on the crystal's structure and ground state.", "Learned potentials relaxed some other structures of this formula and put them higher, and DFT didn't calculate them, so one may still be lower."]}, "run_times": {"this_property": ["Our DFT code, r²SCAN single point (24 atoms, 24 k-points): 24 s on 4 vCPUs (Intel Xeon).", "Our DFT code, HSE06 single point (24 atoms, 18 k-points): 45 s on 16 vCPUs (AMD EPYC).", "Our DFT code, r²SCAN single point with band energies (24 atoms, 54 k-points, bands at 4 k-points): 34 s on 4 vCPUs (Intel Xeon).", "Our DFT code, r²SCAN DFPT Γ-point phonons, permittivity and Born charges with their ground state (24 atoms, 24 k-points, further k-points of its own for the field's response): 32 s on 16 vCPUs (AMD EPYC).", "pydefect, finite-size charge corrections, 14 runs: 2 to 3 s each on 4 vCPUs, summing to 29 s.", "Its runs, timed or not, include those on the perfect crystal, and the semilocal search for the defect's structures."]}}